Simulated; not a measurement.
{"formula": "TbCo4B4", "space_group": "P4_2/nmc", "property": "altermagnetism and spin splitting", "method": {"name": "r²SCAN", "program": "our DFT code", "known_error": "Its classing of a given order agreed with a second analysis for all 137 antiferromagnets in our tests, so it is as sure as the calculated order and structure."}, "notes": ["In the calculated order, spins are parallel out to 2.45 Å, and opposed in 1/6 of the Co–Co pairs at 2.54 Å and in half at 2.97 Å. The real crystal's pattern can be another.", "The class leaves out the moments of the 4f electrons that are held in the core, and so holds only while those have no order of their own.", "The remaining notes are on the crystal's structure and ground state.", "A real form can lie above another if it is made at high pressure or temperature. DFT can also misrank two forms, as r²SCAN puts rutile above anatase, and hcp Co above bcc.", "Tb is calculated as trivalent, with its 4f electrons held in the core, so their moment and levels are left out. Its PAW file is pslibrary's, regenerated with an added f projector that was set by agreement with VASP.", "r²SCAN puts the magnetic metals Cr, Fe and Co too low in energy beside many of their compounds, so one that has been made can seem unstable, most of all where that element is among its competing phases.", "r²SCAN can give a metal moments that are too large, or that the real one lacks, and can choose the wrong order."], "caution": "The crystal's structure or ground state is in some doubt; see the notes after the results.", "values": {"is_altermagnet_without_4f_moments": false, "largest_spin_moment_within_a_sphere_without_4f_moments_μB": 0.79, "best_other_order_less_best_altermagnet_meV_per_magnetic_atom": -34}, "structure": {"origin_choice": 2, "cell": {"a": 4.998, "c": 6.935}, "sites": [["Tb", "2a", 0.75, 0.25, 0.75], ["Co", "8g", 0.25, 0.5045, 0.6158], ["B", "8g", 0.25, 0.0745, 0.9097]], "relaxed_in": "r²SCAN", "starting_structure": "a calculated one from the Materials Project"}, "ground_state": {"method": "r²SCAN", "program": "our DFT code", "energy_above_hull_meV_per_atom": 16, "magnetic_order_without_4f_moments": "antiferromagnetic", "kind_of_order_is_decided_in_this_method": false}, "notes_on_the_results": {"notes": ["It isn't an altermagnet, since a translation takes one spin's atoms to the other's, which makes the two spins' bands the same at every k-point. Of the orders that were searched, the best altermagnet lies 34 meV per Co higher. That compares the best order of each sort on the structure and k-points of the search's rougher runs, and so leaves out what each gains by relaxing.", "The remaining notes are on the crystal's structure and ground state.", "The crystal lies 16 meV per atom above another structure of this formula, one built by analogy with a form of SmCo₄B₄, in space group P4_2/n.", "The magnetic order is undecided, since the lowest states are too close to rank with confidence.", "In its magnetic order, a distortion strains the crystal by up to 0.4% and shifts atoms by up to 0.04 Å, which is averaged out in the structure that is given."]}}